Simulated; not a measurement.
{"material": "amorphous Tm₀.₉Hf₀.₁O₁.₅₅ on 4H-SiC", "family": "amorphous insulators on GaN and silicon carbide", "design": {"channel": "4H-SiC", "host": "Tm", "guest": "Hf", "share": 0.1, "nitrogen": 0}, "what": "one cell of amorphous Tm₀.₉Hf₀.₁O₁.₅₅", "formula": "Hf4Tm36O62", "method": "Quenched from the melt with the learned potential PET-MAD, which also gave the vibrations, and relaxed with its cell in r²SCAN (our DFT code). The gap with vibrations is from one snapshot, so its difference from the gap at rest is noisy. A gap is at Γ. It passes over one filled level for every 20 anions, and up to as many empty ones that are spread over fewer than ten atoms. The optical permittivity is from r²SCAN in VASP.", "check_against_measurements": {"summary": "Barriers for holes were compared with 18 photoemission values from three groups, mostly of simple oxides on GaN. A change of insulator within one group's values was 0.63 eV off, against 1.03 eV for predicting no change, but among the metal oxides alone it was hardly better than predicting no change. Barriers for electrons failed the same check (1.6 eV off, no better than no change), and oxynitrides, the interface's own dipole and the other properties are unchecked.", "properties": {"barrier for holes": {"bar": "missed, with an error in a change of 0.63 eV, where 0.5 was allowed and predicting no change gives 1.03", "least_change_taken_as_resolved": "0.65 eV"}}, "failed": {"barrier for electrons": "an error in a change of 1.63 eV, against a bar of 0.50 and 1.60 for predicting no change"}}, "known_limit": "Against 12 measured cases on GaN and SiC, ten of this method's conduction edges were within about 0.8 eV, as often high as low. MgO's was about 3 eV too low, and that of an oxide of Al and Ti 1.5 eV too high. So a change in the barrier for electrons between insulators was no better than predicting none. Where our DFT code holds a lanthanide's 4f shell in the core, it uses pslibrary's PAW files with an added f projector. That projector was set by agreement with VASP, so a repeat in VASP isn't wholly independent.", "caveats": ["The learned potential treated Tm as Lu. DFT has Tm with its 4f shell in the core, so the edges leave out any 4f levels.", "By our own rule, a cell is partly crystallised if its cations' strongest Bragg peak is over half a perfect crystal's. Glassy ones have 0.15 to 0.4 of it, and some lie between.", "The hybrid's gaps of these glasses can miss those of real films by about 2 eV either way. Silica's is 9.9 eV against a measured 8.9 (Afanas'ev and Stesmans, 2000), and MgO's barriers on GaN are 2.3 eV for holes and 0.1 for electrons, against a measured 1.2 and 2.8 (Supardan and colleagues, 2019)."], "quench_ps": 14.4, "partly_crystallised": false, "density_g_cm3": 8.807, "optical_permittivity_zz": 3.734, "gap_ev": {"r2scan": 3.861, "hse06": 4.858, "dielectric_dependent_pbe0": 5.749, "dielectric_dependent_pbe0_with_vibrations": 5.139}, "cations": {"Hf": {"anions_around": 6.25, "median_bond_angstrom": 2.088}, "Tm": {"anions_around": 6.167, "median_bond_angstrom": 2.231}}, "largest_force_left_ev_angstrom": 0.019, "structure_from_learned_potential": {"lattice_angstrom": [[11.349, 0.0, 0.0], [0.0, 11.349, 0.0], [0.0, 0.0, 11.349]], "sites_fractional": [["Hf", 0.6027, 0.9995, 0.6089], ["Tm", 0.3987, 0.4378, 0.2363], ["O", 0.3599, 0.7388, 0.6981], ["Tm", 0.8413, 0.2569, 0.6522], ["Tm", 0.8687, 0.8213, 0.6321], ["O", 0.4989, 0.953, 0.7463], ["O", 0.3229, 0.1168, 0.7563], ["Tm", 0.9899, 0.2468, 0.9216], ["O", 0.0959, 0.872, 0.056], ["O", 0.3172, 0.3562, 0.0766], ["Hf", 0.4962, 0.6374, 0.9712], ["O", 0.0467, 0.6877, 0.2641], ["O", 0.6375, 0.728, 0.0618], ["Tm", 0.3341, 0.9294, 0.6668], ["Tm", 0.1153, 0.3891, 0.6956], ["Tm", 0.8228, 0.3257, 0.1995], ["Tm", 0.0374, 0.5622, 0.8877], ["Tm", 0.657, 0.8626, 0.3633], ["O", 0.1191, 0.5686, 0.0608], ["O", 0.8619, 0.9698, 0.2107], ["Tm", 0.2422, 0.9798, 0.3882], ["O", 0.7072, 0.2842, 0.0652], ["O", 0.5212, 0.5294, 0.3595], ["O", 0.6517, 0.0417, 0.4396], ["O", 0.4781, 0.254, 0.2279], ["Tm", 0.6692, 0.3493, 0.9036], ["O", 0.6499, 0.5284, 0.9109], ["O", 0.2553, 0.8455, 0.511], ["Hf", 0.5226, 0.1498, 0.3729], ["O", 0.3851, 0.0578, 0.2963], ["Tm", 0.0157, 0.8889, 0.8816], ["Tm", 0.576, 0.7312, 0.672], ["O", 0.9484, 0.0639, 0.9562], ["Tm", 0.4687, 0.0776, 0.88], ["Tm", 0.1303, 0.3827, 0.1207], ["O", 0.8372, 0.8986, 0.4601], ["O", 0.0461, 0.422, 0.5202], ["O", 0.6936, 0.1999, 0.2928], ["O", 0.7798, 0.4994, 0.2381], ["Tm", 0.1172, 0.5632, 0.3936], ["Tm", 0.0639, 0.0711, 0.6359], ["O", 0.7643, 0.4028, 0.5575], ["O", 0.5029, 0.2613, 0.8944], ["O", 0.2591, 0.599, 0.5254], ["Tm", 0.3452, 0.2116, 0.5983], ["O", 0.1922, 0.1449, 0.5091], ["O", 0.7097, 0.8897, 0.6953], ["O", 0.997, 0.6888, 0.5191], ["O", 0.0279, 0.4383, 0.2778], ["O", 0.2924, 0.8337, 0.272], ["Tm", 0.3093, 0.1817, 0.1605], ["O", 0.5034, 0.528, 0.1142], ["Tm", 0.6341, 0.6152, 0.2196], ["Tm", 0.4373, 0.8883, 0.1626], ["O", 0.52, 0.7614, 0.2859], ["O", 0.0306, 0.2226, 0.7296], ["Tm", 0.8879, 0.5387, 0.5984], ["O", 0.4885, 0.2821, 0.4842], ["O", 0.4359, 0.0569, 0.5344], ["Tm", 0.9452, 0.8311, 0.3236], ["O", 0.5127, 0.555, 0.6198], ["O", 0.373, 0.7497, 0.0463], ["O", 0.5718, 0.7394, 0.8498], ["O", 0.8261, 0.8622, 0.9228], ["O", 0.9347, 0.1611, 0.5136], ["O", 0.3915, 0.532, 0.8622], ["O", 0.9493, 0.1974, 0.2655], ["Tm", 0.5886, 0.4377, 0.5017], ["Tm", 0.783, 0.0361, 0.8371], ["Tm", 0.9347, 0.5729, 0.1583], ["Tm", 0.7548, 0.6829, 0.88], ["O", 0.5499, 0.8338, 0.5174], ["O", 0.608, 0.9731, 0.209], ["O", 0.9421, 0.4557, 0.7513], ["O", 0.0734, 0.9777, 0.3177], ["O", 0.9931, 0.7304, 0.7718], ["O", 0.6476, 0.035, 0.9701], ["O", 0.2271, 0.3043, 0.2896], ["O", 0.1695, 0.5723, 0.7417], ["O", 0.7633, 0.6618, 0.6726], ["Tm", 0.0257, 0.0392, 0.1349], ["Tm", 0.7382, 0.8842, 0.0889], ["Hf", 0.3468, 0.5626, 0.687], ["Tm", 0.0681, 0.2735, 0.3919], ["O", 0.9464, 0.3798, 0.0566], ["O", 0.8944, 0.6285, 0.9882], ["O", 0.7787, 0.7544, 0.2564], ["O", 0.3086, 0.376, 0.6881], ["O", 0.814, 0.2428, 0.8394], ["O", 0.1393, 0.376, 0.8928], ["Tm", 0.5997, 0.1474, 0.1177], ["Tm", 0.3745, 0.7061, 0.3971], ["O", 0.9272, 0.9781, 0.7205], ["O", 0.1531, 0.9146, 0.7256], ["Tm", 0.8332, 0.0863, 0.3691], ["Tm", 0.3354, 0.3587, 0.8923], ["Tm", 0.1458, 0.7336, 0.6408], ["Tm", 0.1992, 0.725, 0.137], ["O", 0.414, 0.0582, 0.0561], ["O", 0.1329, 0.1869, 0.0774], ["O", 0.6949, 0.1334, 0.676], ["O", 0.2757, 0.5846, 0.2806]]}, "structure_after_r2scan": {"lattice_angstrom": [[11.39, 0.083, 0.042], [0.083, 11.274, -0.085], [0.042, -0.085, 11.436]], "sites_fractional": [["Hf", 0.6016, 0.0022, 0.609], ["Tm", 0.3973, 0.4362, 0.2307], ["O", 0.361, 0.7394, 0.6998], ["Tm", 0.8385, 0.257, 0.6548], ["Tm", 0.8662, 0.8234, 0.6277], ["O", 0.4978, 0.9436, 0.7432], ["O", 0.3306, 0.1228, 0.7577], ["Tm", 0.9905, 0.246, 0.9217], ["O", 0.0893, 0.8687, 0.0573], ["O", 0.3143, 0.3532, 0.0745], ["Hf", 0.4994, 0.6385, 0.9693], ["O", 0.049, 0.6871, 0.2655], ["O", 0.6034, 0.7524, 0.0806], ["Tm", 0.3314, 0.9308, 0.6666], ["Tm", 0.116, 0.3885, 0.6956], ["Tm", 0.8256, 0.3276, 0.2008], ["Tm", 0.0389, 0.5596, 0.892], ["Tm", 0.6622, 0.8653, 0.3627], ["O", 0.1166, 0.5677, 0.063], ["O", 0.8596, 0.9717, 0.2118], ["Tm", 0.2454, 0.9757, 0.3856], ["O", 0.7135, 0.2796, 0.0666], ["O", 0.5157, 0.5295, 0.355], ["O", 0.6526, 0.0463, 0.4421], ["O", 0.4756, 0.2534, 0.2259], ["Tm", 0.6705, 0.3506, 0.9111], ["O", 0.6619, 0.5339, 0.924], ["O", 0.2561, 0.8434, 0.5115], ["Hf", 0.523, 0.1498, 0.3696], ["O", 0.3838, 0.0613, 0.298], ["Tm", 0.014, 0.8874, 0.8815], ["Tm", 0.5695, 0.7394, 0.6762], ["O", 0.9477, 0.0622, 0.9564], ["Tm", 0.4725, 0.072, 0.8817], ["Tm", 0.1274, 0.3829, 0.1236], ["O", 0.8385, 0.9002, 0.4569], ["O", 0.0476, 0.4214, 0.5208], ["O", 0.6921, 0.2067, 0.2952], ["O", 0.7752, 0.5011, 0.2424], ["Tm", 0.1162, 0.5617, 0.3932], ["Tm", 0.0609, 0.0708, 0.6329], ["O", 0.7646, 0.4021, 0.558], ["O", 0.5061, 0.2572, 0.9081], ["O", 0.2583, 0.5967, 0.5279], ["Tm", 0.3462, 0.2117, 0.5953], ["O", 0.1916, 0.1451, 0.5102], ["O", 0.7111, 0.896, 0.6985], ["O", 0.999, 0.6885, 0.5172], ["O", 0.0202, 0.4386, 0.2797], ["O", 0.298, 0.8296, 0.2691], ["Tm", 0.3086, 0.1776, 0.1587], ["O", 0.5031, 0.5278, 0.1101], ["Tm", 0.6281, 0.6165, 0.2181], ["Tm", 0.4489, 0.8747, 0.1572], ["O", 0.5225, 0.7616, 0.2989], ["O", 0.029, 0.2226, 0.7292], ["Tm", 0.8895, 0.5374, 0.5949], ["O", 0.4879, 0.2834, 0.4825], ["O", 0.4353, 0.0537, 0.535], ["Tm", 0.9488, 0.8342, 0.3204], ["O", 0.512, 0.5578, 0.6147], ["O", 0.3655, 0.7438, 0.0401], ["O", 0.5861, 0.7365, 0.8543], ["O", 0.8251, 0.8603, 0.9202], ["O", 0.9335, 0.1613, 0.5134], ["O", 0.4013, 0.5274, 0.8585], ["O", 0.9499, 0.1964, 0.2662], ["Tm", 0.5901, 0.439, 0.4951], ["Tm", 0.7814, 0.0368, 0.8362], ["Tm", 0.9274, 0.581, 0.1618], ["Tm", 0.7689, 0.6787, 0.8625], ["O", 0.5648, 0.838, 0.52], ["O", 0.6097, 0.9783, 0.2129], ["O", 0.9404, 0.4589, 0.7501], ["O", 0.0762, 0.9784, 0.3148], ["O", 0.9844, 0.7281, 0.7689], ["O", 0.6477, 0.0312, 0.97], ["O", 0.2244, 0.3051, 0.2885], ["O", 0.1715, 0.5741, 0.7462], ["O", 0.7604, 0.6633, 0.6629], ["Tm", 0.0227, 0.0406, 0.135], ["Tm", 0.7393, 0.8825, 0.0869], ["Hf", 0.3488, 0.561, 0.6875], ["Tm", 0.0686, 0.2718, 0.392], ["O", 0.9457, 0.3815, 0.0559], ["O", 0.8942, 0.6327, 0.99], ["O", 0.7864, 0.7503, 0.245], ["O", 0.3087, 0.3766, 0.6883], ["O", 0.8154, 0.2436, 0.8413], ["O", 0.1385, 0.3746, 0.8907], ["Tm", 0.5999, 0.1483, 0.1166], ["Tm", 0.3733, 0.7, 0.3966], ["O", 0.9265, 0.9791, 0.7194], ["O", 0.1513, 0.9139, 0.7263], ["Tm", 0.8308, 0.0902, 0.3689], ["Tm", 0.3369, 0.3547, 0.891], ["Tm", 0.1447, 0.7309, 0.6412], ["Tm", 0.1988, 0.7241, 0.1373], ["O", 0.416, 0.0507, 0.0561], ["O", 0.1312, 0.1857, 0.0772], ["O", 0.6882, 0.1387, 0.6816], ["O", 0.2737, 0.5825, 0.2807]]}, "run_times": ["r²SCAN and HSE06 on the channel's crystal in our DFT code (8 atoms): 8 s on 16 vCPUs (Intel Xeon).", "melt, quench and vibrations of the glass with PET-MAD, 6 runs (102 atoms): 2,178 to 2,396 s each on 4 vCPUs (AMD EPYC).", "r²SCAN relaxation of the glass in our DFT code, 6 runs (102 atoms): 205 to 801 s each on 16 vCPUs (Intel Xeon).", "levels of the glass in our DFT code, once with HSE06 and twice with dielectric-dependent PBE0, 6 runs (102 atoms): 375 to 832 s each on 16 vCPUs (Intel Xeon).", "melt and quench of the insulator on the channel with PET-MAD, 10 runs (272 atoms): 679 to 2,833 s each on 16 vCPUs (AMD EPYC, Intel Xeon).", "r²SCAN relaxation of the stack in our DFT code, 10 runs (368 atoms): 274 to 863 s each on 16 vCPUs (Intel Xeon)."]}